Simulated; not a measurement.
{"formula": "Mg2IrAl", "space_group": "P6_3/mmc", "property": "electric field gradients and quadrupole couplings", "method": {"name": "r²SCAN", "program": "dft", "known_error": "These runs use's own PAW data, which differ from the ground state's."}, "notes": ["The gradients are for atoms at rest. Vzz is the tensor's principal value of largest size. A coupling is the size of eQVzz/h, for the isotope's tabulated quadrupole moment Q (Stone, IAEA, INDC(NDS)-0833, 2021).", "Spin–orbit coupling is left out, which can move the gradients at and beside Ir. In our tests it moved some heavy elements' by next to nothing, and Bi's in Bi₂Se₃ by over half."], "caution": "Some of these results are doubtful; see the notes after them.", "values": {"sites": {"Mg": {"Vzz_1e21_V_per_m2": -0.99, "asymmetry": 0.0, "isotope": "25Mg", "quadrupole_coupling_size_MHz": 4.74, "highest_NQR_line_MHz": 1.42}, "Ir": {"Vzz_1e21_V_per_m2": -8.74, "asymmetry": 0.0, "Vzz_axis": "along c", "isotope": "191Ir", "quadrupole_coupling_size_MHz": 172, "highest_NQR_line_MHz": 86.2}, "Al": {"Vzz_1e21_V_per_m2": 5.4, "asymmetry": 0.0, "isotope": "27Al", "quadrupole_coupling_size_MHz": 19.2, "highest_NQR_line_MHz": 5.75}}}, "structure": {"cell": {"a": 4.328, "c": 8.575}, "sites": [["Mg", "4f", "1/3", "2/3", 0.5804], ["Ir", "2c", "1/3", "2/3", 0.25], ["Al", "2b", 0, 0, 0.25]], "relaxed_in": "r²SCAN", "starting_structure": "a calculated one from the Alexandria database"}, "ground_state": {"method": "r²SCAN", "program": "dft", "energy_above_hull_meV_per_atom": 0, "magnetic_order": "none"}, "notes_on_the_results": {"notes": ["At Ir, a coarser mesh of k-points changes the gradient by 8%.", "By Löwdin's projections in the DFT code, Ir's d orbitals hold 8.56 electrons, and dxy + dx²−y² − (dxz + dyz)/2 − dz² is −0.13, with z along the axis of Vzz. These counts move charge from anions to cations, so they compare only between sites with like neighbours, and to about 0.03 electron. A positive imbalance makes Vzz more positive, but uneven p orbitals, which aren't counted, often outweigh it.", "The gradient at Ir is less sure than the known error says.", "At Mg and Al, a coarser mesh of k-points may change the gradient by up to a quarter, or by 0.04 × 10²¹ V/m² where it is small."]}, "run_times": {"this_property": ["r²SCAN single point with electric field gradients (8 atoms, 3,610 k-points): 58 s on 4 vCPUs (Intel Xeon).", "r²SCAN single point with electric field gradients on a coarser k-mesh as a check (8 atoms, 1,800 k-points): 23 s on 4 vCPUs (Intel Xeon).", "r²SCAN single point (8 atoms, 864 k-points): 11 s on 4 vCPUs (AMD EPYC).", "Together these used 6.1 vCPU-minutes."]}}